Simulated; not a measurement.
{"property": "capture of carriers at a defect's level", "host": "4H-SiC", "formula": "SiC", "space_group": "P6_3mc", "defect": "an interstitial C next to an interstitial C", "symbol": "C_i–C_i", "level": "(+2/+1)", "series": ["Capture at the levels of C_i–C_i in 4H-SiC", "Capture at the (+2/+1) level of C_i in 4H-SiC, alone and with a neighbouring defect"], "method": "Every value is calculated by DFT, and not measured, in our plane-wave PAW DFT code. Each is under its method's name: the screened hybrid HSE06; DD-r²SCAN, which is r²SCAN with a share of 1/ε∞ = 0.151 of unscreened exact exchange; the middle-range hybrid HISS; or plain r²SCAN, whose gap is too narrow. The cell has 160 sites, on r²SCAN's lattice, with a shifted 2×2×2 k-mesh and smooth cutoffs centred on 390 eV (HSE06, DD-r²SCAN, HISS and r²SCAN). Each charge's start came from a search of many sites, shapes and spins in r²SCAN and HSE06, on an earlier build. HSE06 relaxed those starts. To find two states that a downhill path joins, one charge's structure is then given the other charge and relaxed. Each method relaxed both states at those spins, and followed each along the line through the minima, with closed shells kept unpolarised. Lower electronic states were searched for at both minima's structures, and not at the other points. The points take a looser SCF tolerance than the default, which moved a test's energy by under 0.2 meV. Where the carrier leaves its orbital on the defect, the difference of the two curves is extended as a straight line. Levels have Kumagai and Oba's correction (Phys. Rev. B 89, 195205), and count from that method's own band edges. The ions beyond the cell are added, as a second vibration that a point charge displaces, to the relaxation energies, Huang–Rhys factors, light, barriers and cross-sections. Cross-sections follow Alkauskas, Yan and Van de Walle (Phys. Rev. B 90, 075202), on each method's anharmonic curves. All take HSE06's electron–phonon coupling with the bands within 26 meV of the edge, uncorrected for the cell's charge, and a point charge's Sommerfeld factor at HSE06's harmonic mean mass. That analysis is by our own code. There is no spin–orbit coupling, dispersion term, vibrational entropy or narrowing of the gap by vibrations.", "lab_check": {"result": "This kind missed most of the marks that were set before it was compared with measurements. Only its levels passed. The figures are HSE06's, mostly for Si, Ge and GaN, and no gate oxide or silicon nitride was checked.", "levels": "Passed in HSE06 and DD-r²SCAN, and missed in the other two. 55 of 57 were found, and missed by 0.13 eV on average (10% of the gap), and by up to 0.67. DD-r²SCAN's missed by 0.13, HISS's by 0.18 and r²SCAN's by 0.28. Differences within a host missed by 0.14 eV, which is 90% of their mean size, though those over 0.2 eV had the right sign in 93% of pairs. The only three in oxides (Ga₂O₃ and ZnO) were all about 0.4 eV too shallow (34 to 71% of their depth). HSE06's gaps of GaN and AlN are 8% too narrow, and the other hybrids' 5 to 16% too wide. Oxides' gaps may be further off.", "relaxation_energies": "Missed. 20 were too large by 0.17 eV on average (53% of the measured mean), as an offset and not a factor, and the other hybrids' were larger still. In GaN about 0.07 eV of that comes from how the measured ones are defined. Changes within a host were good to 28%, and those over 0.1 eV had the right sign in 96% of pairs. Ten phonon energies were 37% too low, largely as they leave out the ions beyond the cell.", "light": "Missed. All 16 energies were too low, by 0.45 eV on average (17%; DD-r²SCAN's missed by 12% and HISS's by 11%) and by up to 1.3 in ZnO, though changes over 0.2 eV within a host all had the right sign. Ten widths in GaN were within 11% on average, but their order was unreliable.", "cross_sections": "Missed badly. 30 of 44 got a value. The 16 that release under three times their relaxation energy were off by a median factor of 10, and by up to 10⁵. The other 14 were off by a median factor of about 6,000, and by up to 10¹⁰ or more, nearly all too low, as were all 7 at attractive centres.", "barriers": "Missed. The cross-sections' own had a value for only 11, which missed by 0.02 eV on average, or as much as their size. Of the 16 classical barriers on the curves, 8 were under 0.1 eV, and the rest were 0.12 to 2.3 eV. So a high barrier or a small cross-section here doesn't show that the real capture is slow."}, "known_error": "A random sample, of 69 levels of 25 defects, was repeated in HSE06 in a cell about twice as large, at one k-point. In gaps over 2 eV the levels moved by 0.3% of the gap on average, the relaxation energies by 1.5% of their mean and the barriers by 5% of theirs. In narrower gaps those were 1.3%, 7% and 27%, the last mostly in a few cases. Cross-sections typically moved under twofold, but at worst by over 10⁵ (in Ge). By the later, fuller set of those repeats, about one in nine distances between the minima, and one in seven Huang–Rhys factors, moved by 10% or more. Searching 26 crossings in all coordinates changed their barriers by about 20% of their mean, and lowered 5 by over 0.1 eV. In a small cell, VASP's HSE06 repeated 172 sums of the two relaxation energies to 0.3% of their mean in the wider gaps, and to 0.5% in the narrower. In one more it ended in another electronic state, and was 55% higher. A barrier that rests on an extended curve is rough. Searching 61 defects again, with three times the random moves, found a lower state at 7 of their 183 stable charges (4%).", "definitions": "Q is the mass-weighted distance along the straight line from the higher charge's minimum (x = 0) to the lower's (x = 1). A charge's relaxation energy is its energy at the other's structure above its own minimum. Its phonon energy is from the cell's curvature along Q about that minimum, and its Huang–Rhys factor counts the phonons in its relaxation. A barrier on the curves is the least classical energy at which the two states meet, with the carrier at its band's edge. Tunnelling or a crossing off the line can make a real activation energy far lower, and a repulsive centre's field adds to it. Marcus's is (released − λ)²/4λ, for the mean relaxation energy λ, where the two are within twofold. A capture is inverted if it releases more than the final charge's relaxation energy. Light's energies are vertical ones, between the level and that band's edge. They're given where they lie in the gap and both charges keep the carrier on the defect, and don't show that it glows. A width is at half height, for a Gaussian. It takes one vibration along the line for all those in the cell, and so is narrower than they would give wherever soft and stiff ones both take part. A cross-section is for direct capture by many phonons alone, into one final structure, and is the coefficient over √(3kT/m), with the density-of-states mass. It leaves out capture through excited or hydrogen-like states, other vibrations, Auger capture and light, so a real one can be far larger. The carrier is taken to be in its band, though many oxides trap holes by themselves. A host's atom between the sites, with an empty site beside it, has sometimes just swung aside by about 1 Å, with its bonds whole. A small v is a vacancy.", "band_gap_eV": {"HSE06": 3.14, "DD-r²SCAN": 3.5, "HISS": 3.68, "r²SCAN": 2.61}, "level_above_valence_band_eV": {"HSE06": 0.33, "DD-r²SCAN": 0.44, "HISS": 0.46, "r²SCAN": 0.06}, "distance_between_the_minima_u½Å": {"HSE06": 0.79, "DD-r²SCAN": 0.77, "HISS": 0.83, "r²SCAN": 0.71}, "longest_move_of_an_atom_Å": {"HSE06": 0.1, "DD-r²SCAN": 0.1, "HISS": 0.11, "r²SCAN": 0.09}, "part_of_each_relaxation_energy_from_ions_beyond_the_cell_eV": 0.09, "states": [{"charge": 2, "net_spin_μB": 0, "structure_in_HSE06": "One C lies 0.91 Å from a 4-fold site of C, with 2 C at 1.28 to 1.40 Å and 2 Si at 1.91 to 1.96 Å. One C lies 0.99 Å from a 4-fold site of C, with 2 C at 1.28 to 1.35 Å and 1 Si at 1.87 Å. Those two atoms are 1.28 Å apart.", "relaxation_energy_eV": {"HSE06": 0.49, "DD-r²SCAN": 0.48, "HISS": 0.6, "r²SCAN": 0.38}, "phonon_energy_meV": {"HSE06": 72, "DD-r²SCAN": 74, "HISS": 77, "r²SCAN": 69}, "Huang_Rhys_factor": {"HSE06": 6.4, "DD-r²SCAN": 6.1, "HISS": 7.3, "r²SCAN": 4.9}}, {"charge": 1, "net_spin_μB": 1, "structure_in_HSE06": "One C lies between the sites, with 2 C at 1.32 to 1.39 Å and 1 Si at 1.78 Å. One C lies 0.90 Å from a 4-fold site of C, with 2 C at 1.32 to 1.43 Å and 2 Si at 1.81 to 2.06 Å. Those two atoms are 1.32 Å apart.", "relaxation_energy_eV": {"HSE06": 0.64, "DD-r²SCAN": 0.61, "HISS": 0.79, "r²SCAN": 0.49}, "phonon_energy_meV": {"HSE06": 89, "DD-r²SCAN": 90, "HISS": 97, "r²SCAN": 83}, "Huang_Rhys_factor": {"HSE06": 6.9, "DD-r²SCAN": 6.6, "HISS": 7.9, "r²SCAN": 5.5}}], "electron_capture": {"reaction": "C_i–C_i(+2) + e⁻ → C_i–C_i(+1)", "centre": "attractive", "energy_released_eV": {"HSE06": 2.81, "DD-r²SCAN": 3.06, "HISS": 3.23, "r²SCAN": 2.55}, "barrier_rests_on_an_extended_curve_in": "HSE06, DD-r²SCAN, HISS and r²SCAN", "Marcus's_barrier_eV": {"HSE06": 2.24, "DD-r²SCAN": "over 2.5", "HISS": 2.32, "r²SCAN": "over 2.5"}, "emitted_light_eV": {"HSE06": 2.18, "DD-r²SCAN": 2.45, "HISS": 2.44, "r²SCAN": 2.06}, "its_width_at_0_K_eV": {"HSE06": 0.58, "DD-r²SCAN": 0.57, "HISS": 0.66, "r²SCAN": 0.51}, "doubts_on_the_cross_section": "In HSE06 the capture releases over three times its relaxation energy, where one vibration gives far too little, and other routes usually take over. An attractive centre often captures much faster through its hydrogen-like states.", "direct_multiphonon_cross_section_at_300_K_cm²": {"HSE06": 1.5e-22, "DD-r²SCAN": "under 1e-24", "HISS": 8.1e-23, "r²SCAN": 3.1e-23}, "in_HSE06": {"coupling_eV_per_u½Å": 0.072, "coupling_taken_at": "C_i–C_i(+1)", "Sommerfeld_factor_at_300_K": 19.0, "coefficient_at_300_K_cm³_per_s": 3e-15, "cross_section_cm²": {"150 K": 1.1e-22, "450 K": 6.4e-22}, "its_activation_energy_near_300_K_eV": 0.06}}, "hole_capture": {"reaction": "C_i–C_i(+1) + h⁺ → C_i–C_i(+2)", "centre": "repulsive", "energy_released_eV": {"HSE06": 0.33, "DD-r²SCAN": 0.44, "HISS": 0.46, "r²SCAN": 0.06}, "barrier_on_the_curves_eV": {"HSE06": 0.02, "DD-r²SCAN": 0.0, "HISS": 0.01, "r²SCAN": 0.08}, "Marcus's_barrier_eV": {"HSE06": 0.03, "DD-r²SCAN": 0.01, "HISS": 0.02, "r²SCAN": 0.08}, "absorbed_light_that_frees_the_carrier_eV": {"HSE06": 0.96, "DD-r²SCAN": 1.05, "HISS": 1.24, "r²SCAN": 0.55}, "direct_multiphonon_cross_section_at_300_K_cm²": {"HSE06": 1.4e-18, "DD-r²SCAN": 2.1e-18, "HISS": 1.7e-18, "r²SCAN": 1.5e-19}, "its_range_among_the_hybrids_in_decades": 0.2, "in_HSE06": {"coupling_eV_per_u½Å": 0.02, "coupling_taken_at": "C_i–C_i(+2)", "Sommerfeld_factor_at_300_K": 0.0028, "coefficient_at_300_K_cm³_per_s": 1.2e-11, "cross_section_cm²": {"150 K": 2.4e-19, "450 K": 2.8e-18}, "its_activation_energy_near_300_K_eV": 0.05}}, "agreement_between_methods": {"the_level_lies": {"in the gap's lower half": "HSE06, DD-r²SCAN, HISS and r²SCAN"}, "the_lower_barrier_on_the_curves_is": {"the hole's": "HSE06, DD-r²SCAN, HISS and r²SCAN"}, "the_electron's_capture_is": {"inverted": "HSE06, DD-r²SCAN, HISS and r²SCAN"}, "the_hole's_capture_is": {"not inverted": "HSE06, DD-r²SCAN, HISS and r²SCAN"}, "range_of_λ_among_the_hybrids_as_percent_of_its_mean": 24}, "atoms_in_HSE06": {"orbital_that_takes_the_carrier": "By Löwdin's projections at x = 0.5 and one k-point, which can make like atoms differ, it has 18% on C2 (mostly p), 10% on C1 (mostly p), 9% on C3 (mostly p), 9% on Si2 (mostly p), 8% on C4 (mostly p) and 6% on Si1 (mostly p), and 5% on the half of the atoms that is furthest from the defect.", "bonds_and_near_distances_that_change_most_Å_from_+2_to_+1": ["Si2–C1 1.914 → 1.812", "Si1–C1 1.960 → 2.060", "C2–Si1 1.866 → 1.775", "C2–C1 1.279 → 1.320", "C3–C2 1.348 → 1.387", "Si4–C3 1.919 → 1.880"], "columns": "atom | place at x = 0, in Å from the defect's middle | move to x = 1, in Å | moments at x = 0 and 1, in μB | Bader charges likewise", "nearest_atoms": ["C1 | -0.18 -0.10 0.61 | 0.04 0.03 0.09 | 0.00 0.12 | -0.64 -0.70", "C2 | 0.18 0.10 -0.61 | -0.06 -0.03 0.01 | 0.00 0.17 | -0.73 -0.82", "C4 | -1.29 -0.74 1.17 | -0.03 -0.02 -0.06 | 0.00 0.07 | -1.76 -1.97", "Si1 | -1.44 -0.83 -0.70 | 0.02 0.01 -0.03 | 0.00 0.09 | 2.83 2.88", "Si2 | 1.08 0.63 1.85 | -0.01 0.00 0.00 | 0.00 0.07 | 2.84 2.86", "Si3 | 2.49 -0.46 -0.73 | -0.02 0.02 0.01 | 0.00 0.02 | 2.86 2.87", "Si4 | 0.84 2.38 -0.73 | 0.01 -0.03 0.01 | 0.00 0.02 | 2.86 2.87", "C5 | -0.88 -2.39 -1.38 | -0.02 -0.02 -0.02 | 0.00 0.05 | -2.83 -2.86"]}, "curves_in_HSE06": {"columns": "x | Q in u½Å | the cell's energy in eV above its own minimum, of C_i–C_i(+2) | of C_i–C_i(+1). Brackets mark a point that the curve leaves out, as one charge's electrons are changing their state there or before it, and a dash one that wasn't obtained.", "points": ["-2.72 | -2.16 | 2.585 | –", "-1.96 | -1.55 | 1.386 | (3.538)", "-1.25 | -1.00 | 0.589 | (2.363)", "-0.59 | -0.47 | 0.135 | 1.299", "0.00 | 0.00 | 0.000 | 0.548", "0.25 | 0.20 | 0.025 | 0.315", "0.50 | 0.40 | 0.100 | 0.143", "0.75 | 0.60 | 0.227 | 0.037", "1.00 | 0.79 | 0.406 | 0.000", "1.49 | 1.19 | 0.909 | 0.148", "1.98 | 1.58 | (1.585) | 0.608", "2.48 | 1.97 | (2.365) | 1.283", "3.25 | 2.59 | – | 3.001"]}, "host_crystal": {"primitive_cell_Å": ["3.0779 0.0000 0.0000", "-1.5390 2.6655 0.0000", "0.0000 0.0000 10.0772"], "supercell_matrix": [[0, 4, 0], [2, -1, -1], [-5, -2, 0]], "nearest_image_Å": 12.3, "means_over_directions_in_r²SCAN": {"optical_permittivity": 6.64, "static_permittivity": 10.0, "mean_longitudinal_optical_phonon_meV": 121}, "masses_of_one_band_and_valley_in_HSE06": {"electron": {"density_of_states": 0.35, "harmonic_mean": 0.34}, "hole": {"density_of_states": 1.6, "harmonic_mean": 0.68}}}, "run_times": ["HSE06 relaxation and search for lower electronic states in our DFT code, 3 runs (162 atoms): 21 to 29 s each on one H100.", "HSE06 in our DFT code: both charges' relaxations, the points of both curves, and the searches for lower electronic states (162 atoms): 159 s on one H100.", "HSE06 relaxation of the perfect supercell, and band edges in the primitive cell, in our DFT code (160 atoms): 12 s on one H200.", "HSE06 electron–phonon couplings with the band edges in our DFT code (162 atoms): 90 s on one H100.", "DD-r²SCAN in our DFT code: both charges' relaxations, the points of both curves, and the searches for lower electronic states (162 atoms): 212 s on one H100.", "DD-r²SCAN relaxation of the perfect supercell, and band edges in the primitive cell, in our DFT code (160 atoms): 15 s on one H100.", "HISS in our DFT code: both charges' relaxations, the points of both curves, and the searches for lower electronic states (162 atoms): 212 s on one H100.", "HISS relaxation of the perfect supercell, and band edges in the primitive cell, in our DFT code (160 atoms): 33 s on one H200.", "r²SCAN in our DFT code: both charges' relaxations, the points of both curves, and the searches for lower electronic states (162 atoms): 874 s on 32 vCPUs (AMD EPYC 9755).", "r²SCAN relaxation of the perfect supercell, and band edges in the primitive cell, in our DFT code (160 atoms): 17 s on 32 vCPUs (AMD EPYC)."]}